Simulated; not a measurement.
{"formula": "K2SrCu3F12", "space_group": "R-3m", "property": "band gap", "method": {"name": "HSE06, without phonons or spin–orbit coupling", "program": "dft", "known_error": "In our tests HSE06 left no gap in two magnets that are measured to have one of about 1 eV or more."}, "notes": ["The calculation keeps the crystal's symmetry, so it could miss a gap that needs orbitals or charges to order, or atoms to pair.", "The remaining notes are on the crystal's structure and ground state.", "A non-collinear magnetic order, of which none was calculated, may be lower.", "Without a U, r²SCAN can turn an insulating oxide or halide with moments into a metal.", "r²SCAN can give a metal moments that are too large, or that the real one lacks, and can choose the wrong order."], "caution": "The crystal's structure or ground state is in some doubt; see the notes after the results.", "structure": {"cell": {"a": 7.354, "c": 16.435}, "sites": [["K", "6c", 0, 0, 0.386], ["Sr", "3a", 0, 0, 0], ["Cu", "9d", 0.5, 0, 0.5], ["F", "18h", 0.126, 0.874, 0.1479], ["F", "18h", 0.1485, 0.8515, 0.7212]], "relaxed_in": "r²SCAN", "starting_structure": "a calculated one from the Alexandria database"}, "values": {"band_gap_eV": 0.0}, "ground_state": {"method": "r²SCAN", "program": "dft", "energy_above_hull_meV_per_atom": 1, "band_gap_eV": 0.0, "magnetic_order": "antiferromagnetic", "kind_of_order_is_decided_in_this_method": false}, "notes_on_the_results": {"notes": ["The bands touch, cross or nearly do, so any gap is under 0.05 eV.", "The band edges aren't followed once the gap has closed, so how far the bands overlap or have crossed is unknown.", "The remaining notes are on the crystal's structure and ground state.", "The magnetic order is undecided, since the lowest states are too close to rank with confidence.", "In its magnetic order, a distortion strains the crystal by up to 1.6% and shifts atoms by up to 0.09 Å, which is averaged out in the structure that is given.", "The ground state's Fermi level lies about 0.4 eV above a gap of about 0.4 eV, with 2 electrons between them for every 36 atoms."]}, "run_times": {"this_property": ["HSE06 single point with band energies, 2 runs (36 atoms, 30 k-points, bands at 7 k-points, spin-polarised): 2.3 to 4.0 min each on 32 vCPUs (Intel Xeon).", "PBEsol+U single point, 6 runs (36 atoms, 9 k-points, spin-polarised): 21 to 67 s each on 4 vCPUs (Intel Xeon), summing to 3.9 min.", "PBEsol+U search for the lowest filling of the orbitals (36 atoms, 9 k-points, spin-polarised, light settings): 4.8 min on 4 vCPUs (Intel Xeon).", "Together these used 3.9 vCPU-hours."]}}